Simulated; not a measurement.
{"formula": "Mg5Te4S", "space_group": "I-4m2", "property": "vacancy", "of": {"defect": "Te vacancy", "site": ["Te", "4f", 0, 0.5, 0.0534], "charge": 0}, "method": {"name": "r²SCAN+rVV10 supercell, relaxed in a fixed cell", "program": "dft", "known_error": "In 25 pure metals the vacancy's energy was 0.3 eV from the measured one on average and up to 1.1 eV off, and five vacancies other than O's in compounds with a gap were 0.2 to 1.1 eV too low; no alloy or metallic compound was checked, and of magnetic compounds only two oxides, whose O vacancies were 0.3 and 0.9 eV too high."}, "notes": ["It is in a supercell of 60 atoms that repeats every 10.0 Å.", "In the compound the chemical potential of Te is at most its element's, and wherever it is lower, the vacancy costs less by as much.", "Only the neutral defect was calculated, though in a crystal with a gap a charged one may cost less.", "An element's sites are numbered in the order in which the structure lists them.", "The values leave out spin–orbit coupling.", "The remaining notes are on the crystal's structure and ground state.", "The gap in r²SCAN+rVV10 is typically 20 to 30% too narrow, by our tests.", "With spin–orbit coupling a gap in r²SCAN+rVV10 is usually too narrow, so it needn't be nearer the real one than the gap without."], "structure": {"cell": {"a": 4.467, "c": 30.93}, "sites": [["Mg", "2a", 0, 0, 0], ["Mg", "4e", 0, 0, 0.2126], ["Mg", "4e", 0, 0, 0.3932], ["Te", "4f", 0, 0.5, 0.0534], ["Te", "4f", 0, 0.5, 0.6599], ["S", "2c", 0, 0.5, 0.25]], "relaxed_in": "r²SCAN+rVV10", "starting_structure": "a calculated one, made by putting other elements into a structure from the Materials Project or the Crystallography Open Database and relaxing it with the learned potential PET-OMat"}, "values": {"formation_energy_with_its_atom_put_in_its_element_eV": 3.85, "the_same_with_no_atom_moved_eV": 4.46, "element_as": "trigonal Te (space group P3_121)", "change_of_net_moment_muB": 0.0}, "ground_state": {"method": "r²SCAN+rVV10", "program": "dft", "energy_above_hull_meV_per_atom": 38, "magnetic_order": "none"}, "notes_on_the_results": {"notes": ["Of the sites that DFT relaxed, the cheapest is Te1.", "Relaxing moves the nearest atoms: 4 Mg by 0.38 to 0.48 Å inwards.", "The crystal's gap in r²SCAN+rVV10 is 2.77 eV, and the vacancy leaves 2.0 electrons in it, about 0.5 eV above the valence band.", "A learned potential (PET-OMat) gave DFT its first guesses, and found no other low minimum by pushing the atoms around this vacancy. From the undistorted crystal, DFT reached the same energy. Also relaxed: Te2, at the same energy (its largest move is Mg's 0.47 Å and its highest filled level lies about 0.5 eV above the valence band)."]}, "run_times": {"this_property": ["The learned potential PET-OMat, relaxations of a supercell with a vacancy (59 atoms, 2 defect positions): 36 s on 16 vCPUs (AMD EPYC).", "r²SCAN+rVV10 relaxation in a fixed cell, 5 runs (4 k-points): from 23 s (59 atoms, 4 steps) to 55 s (59 atoms, 6 steps) on 16 vCPUs (Intel Xeon), summing to 3.1 min.", "r²SCAN+rVV10 single point, 12 runs (59 atoms): from 28 s (4 k-points) to 54 s (4 k-points, spin-polarised) on 16 vCPUs (Intel Xeon), summing to 8.0 min.", "r²SCAN+rVV10 single point, 2 runs (10 atoms): 5 s (24 k-points) and 63 s (72 k-points) on 4 vCPUs (AMD EPYC).", "Together these used 3.2 vCPU-hours.", "Its runs, timed or not, include those on the perfect crystal, but not any shared ones behind its element's energy."]}}